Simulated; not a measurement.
{"formula": "La2Ni4BiAs3", "space_group": "P-4m2", "property": "Bader charges", "method": {"name": "r²SCAN, with Bader's analysis of the density", "program": "our DFT code", "known_error": "In our tests on over 100 crystals, our DFT code's and VASP's mean charges of an element differed by 0.01 e in the median, and by about 0.3 e at most, in perchlorates, where our DFT code's match a calculation with all the electrons."}, "notes": ["Sites are numbered by element in the order of the structure's list, and are given only where an element's atoms differ by 0.05 e or more.", "A Bader charge is not an oxidation state: in a salt it's usually smaller, and in an alloy it also counts how the atoms share the space.", "Our own script averages the atoms' charges, and gives any maximum of the density on a bond between two like atoms of a non-metal or metalloid to those atoms.", "Electrons between the atoms, as in an electride, count as an atom's unless the density has a maximum there.", "The values leave out spin–orbit coupling."], "structure": {"cell": {"a": 4.326, "c": 9.759}, "sites": [["La", "2g", 0, 0.5, 0.2276], ["Ni", "1a", 0, 0, 0], ["Ni", "1b", 0.5, 0.5, 0], ["Ni", "2g", 0, 0.5, 0.6372], ["Bi", "1c", 0.5, 0.5, 0.5], ["As", "1d", 0, 0, 0.5], ["As", "2g", 0, 0.5, 0.8788]], "relaxed_in": "r²SCAN", "starting_structure": "a calculated one from the Alexandria database"}, "values": {"mean_charges_e": {"La": 1.54, "Ni": -0.21, "Bi": -0.02, "As": -0.75}, "charges_of_unlike_sites_e": {"Ni1": -0.14, "Ni2": -0.14, "Ni3": -0.27, "As1": -0.62, "As2": -0.82}, "mean_basin_volumes_Å3": {"La": 21.1, "Ni": 14.0, "Bi": 22.8, "As": 20.6}}, "ground_state": {"method": "r²SCAN", "program": "our DFT code", "energy_above_hull_meV_per_atom": 87, "magnetic_order": "none"}, "run_times": {"this_property": ["Our DFT code, r²SCAN single point with Bader charges (10 atoms, 486 k-points): 60 s on 4 vCPUs (AMD EPYC)."]}}